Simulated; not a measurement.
{"formula": "SrMg2WN4", "space_group": "Pmn2_1", "property": "lattice thermal conductivity", "of": {"temperature_K": 600}, "method": {"name": "the phonons' Boltzmann equation with three-phonon, four-phonon and isotope scattering, and wave-like tunnelling between branches, on forces from r²SCAN", "program": "The DFT code, phono3py 4.13 and FourPhonon 1.3, with our own scripts for the force constants", "known_error": "In our test of r²SCAN near 300 K on 44 crystals that are bonded in three dimensions, it lay typically 13% above single crystals' measured values and 50% above polycrystals', and one in ten was off by a factor of 2."}, "notes": ["The crystal is taken as perfectly ordered, and any mixing of its elements on one kind of site, as in a solid solution, would usually lower the conductivity, and greatly if their masses differ widely.", "The conductivity is a mean over directions, for the perfect lattice as it is at 0 K, whether or not that survives to this temperature.", "The force constants were fitted to the forces in 86 randomly displaced supercells, with Born charges found by perturbation theory with r²SCAN.", "The strongest bonds set the cubic forces' share, which says little of a loosely held atom.", "The carriers' medians are weighted by the heat that each mode carries, and that of the free path needn't be the product of the other two. These medians follow whichever modes still carry the heat, so more scattering can raise them.", "Branches are counted from the lowest at each wavevector.", "The phonons' mesh has 441 wavevectors, and a listed mode's share of the heat is that of all its equivalent wavevectors together. The modes nearest Γ also stand for the longer waves that the mesh misses, so their shares, and those of the lowest frequencies, depend on the mesh.", "Tunnelling between branches is in the conductivity, and is left out of the shares of the heat and of the medians.", "An element's sites are numbered in the order in which the structure lists them.", "Wavevectors q are in the reciprocal axes of the conventional cell.", "The values leave out spin–orbit coupling.", "The remaining notes are on the crystal's structure and ground state.", "The gap in r²SCAN is typically 20 to 30% too narrow, by our tests."], "values": {"conductivity_W_per_m_K": 4.4, "conductivity_by_axis_W_per_m_K": {"a": 6.1, "b": 3.1, "c": 4.1}, "isotopically_pure_conductivity_W_per_m_K": 4.5, "conductivity_in_100_nm_grains_W_per_m_K": 3.0, "conductivity_by_axis_within_one_100_nm_grain_W_per_m_K": {"a": 3.9, "b": 2.1, "c": 2.9}, "frequency_below_which_heat_is_carried_in_100_nm_grains_cm-1": {"50%": 66, "90%": 236}, "percent_of_heat_by_the_lowest_three_branches_in_100_nm_grains": 68, "lattice_thermal_diffusivity_mm2_per_s": 1.7, "isochoric_heat_capacity_MJ_per_m3_K": 2.58, "heat_carriers": {"median_free_path_nm": 47, "median_speed_km_per_s": 3.0, "median_lifetime_ps": 12, "percent_of_heat_capacity_that_carries_half_the_heat": 0.47}, "frequency_below_which_heat_is_carried_cm-1": {"50%": 52, "90%": 164}, "percent_of_heat_by_frequency_cm-1": {"0 to 50": 46, "50 to 100": 36, "100 to 150": 7, "150 to 200": 2, "200 to 250": 4, "250 to 300": 2, "over 300": 4}, "percent_of_heat_by_branch": {"1": 23, "2": 32, "3": 24, "4": 4, "5": 3, "6": 1, "7 to 48": 14}, "modes_that_carry_the_most_heat": [{"branch": 2, "at": "q = (1/7, 0, 0)", "equivalent_wavevectors": 2, "frequency_cm-1": 23, "speed_km_per_s": 3.7, "lifetime_ps": 120, "percent_of_heat": 5.0}, {"branch": 3, "at": "q = (1/7, 0, 0)", "equivalent_wavevectors": 2, "frequency_cm-1": 37, "speed_km_per_s": 5.7, "lifetime_ps": 37, "percent_of_heat": 3.7}, {"branch": 2, "at": "q = (0, 0, 1/9)", "equivalent_wavevectors": 2, "frequency_cm-1": 23, "speed_km_per_s": 3.3, "lifetime_ps": 86, "percent_of_heat": 3.2}, {"branch": 1, "at": "q = (1/7, 0, 0)", "equivalent_wavevectors": 2, "frequency_cm-1": 22, "speed_km_per_s": 3.4, "lifetime_ps": 86, "percent_of_heat": 3.0}, {"branch": 3, "at": "q = (1/7, 0, 1/9)", "equivalent_wavevectors": 4, "frequency_cm-1": 56, "speed_km_per_s": 5.9, "lifetime_ps": 15, "percent_of_heat": 2.9}, {"branch": 3, "at": "q = (1/7, 1/7, 1/9)", "equivalent_wavevectors": 8, "frequency_cm-1": 70, "speed_km_per_s": 5.3, "lifetime_ps": 9.1, "percent_of_heat": 2.9}, {"branch": 2, "at": "q = (1/7, 1/7, 0)", "equivalent_wavevectors": 4, "frequency_cm-1": 33, "speed_km_per_s": 3.1, "lifetime_ps": 42, "percent_of_heat": 2.6}, {"branch": 2, "at": "q = (0, 1/7, 1/9)", "equivalent_wavevectors": 4, "frequency_cm-1": 37, "speed_km_per_s": 3.3, "lifetime_ps": 33, "percent_of_heat": 2.4}], "heat_capacity_weighted_anharmonic_linewidth_percent_of_frequency": 3.0, "cubic_forces_at_classical_thermal_displacements_percent_of_harmonic": 21, "four_phonon_percent_of_heat_carrying_phonons_scattering": 7, "tunnelling_percent_of_conductivity": 8}, "structure": {"cell": {"a": 7.481, "b": 5.738, "c": 5.477}, "sites": [["Sr", "2a", 0, 0.1852, 0], ["Mg", "4b", 0.2472, 0.3285, 0.4843], ["W", "2a", 0, 0.804, 0.477], ["N", "2a", 0, 0.1317, 0.5234], ["N", "2a", 0, 0.7573, 0.139], ["N", "4b", 0.2014, 0.6643, 0.6108]], "relaxed_in": "r²SCAN", "starting_structure": "a calculated one from the Alexandria database"}, "ground_state": {"method": "r²SCAN", "program": "dft", "energy_above_hull_meV_per_atom": 23, "magnetic_order": "none"}, "notes_on_the_results": {"notes": ["The conductivity would be 7% higher without four-phonon scattering, and unchanged in the relaxation-time approximation.", "Our own correction for the longest sound waves, which phono3py's mesh samples poorly, gives 15% of the conductivity.", "The grains' walls are taken to scatter every phonon. The conductivity in grains includes 0.36 W/(m K) of tunnelling, which was calculated again with the walls' scattering added to the modes' widths. The values by axis within one grain include tunnelling.", "Tunnelling isn't calculated again for the mean values without four-phonon scattering and with one isotope of each element, but is held at 0.35 W/(m K).", "By the fitted force constants, the lowest optical mode at Γ is 97 cm⁻¹, moving the atoms mostly along a, with 54% of its kinetic energy on Sr, 31% on W and 15% on N (15% on N3); and the lowest mode of the waves that double the cell, at q = (1/2, 1/2, 0), is 55 cm⁻¹, with 49% of its kinetic energy on Sr, 32% on W and 13% on N. A mode can be low because its atoms are heavy, so these shares needn't show which atom is held most loosely.", "A separate calculation of its harmonic spectrum, by frozen waves, found no imaginary mode at its own wavevectors."]}, "run_times": {"this_property": ["Drawing of randomly displaced supercells: 2 s on 4 vCPUs (AMD EPYC).", "r²SCAN single point, 60 runs: from 8 s (80 atoms, 3 k-points) to 16 s (80 atoms, 6 k-points) on 16 vCPUs (AMD EPYC), summing to 12 min.", "r²SCAN single point, 30 runs: from 17 s (48 atoms, 6 k-points) to 26 s (48 atoms, 2×2×2 k-mesh) on 4 vCPUs (AMD EPYC), summing to 10 min.", "r²SCAN DFPT permittivity and Born charges with their ground state (16 atoms, 36 k-points, further k-points of its own for the field's response): 15 s on 16 vCPUs (AMD EPYC).", "phono3py and FourPhonon, phonon Boltzmann transport with three-phonon scattering and randomly sampled four-phonon processes, after a fit of force constants to given forces (16 atoms, 441 three-phonon q-points): 8.0 min on 16 vCPUs (AMD EPYC).", "Together these used 6.0 vCPU-hours."]}}